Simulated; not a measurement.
{"formula": "YIn3Te4", "space_group": "R-3m", "property": "band gap", "method": {"name": "HSE06, without phonons or spin–orbit coupling, but for the values that name the coupling", "program": "dft", "known_error": "In our tests HSE06 closed several narrow gaps, of up to 0.3 eV, and an optical one of 0.75 eV. A zero can also be false where the real crystal has a lower symmetry."}, "notes": ["The calculation keeps the crystal's symmetry, so it could miss a gap that needs orbitals or charges to order, or atoms to pair."], "structure": {"cell": {"a": 4.364, "c": 46.034}, "sites": [["Y", "3a", 0, 0, 0], ["In", "3b", 0, 0, 0.5], ["In", "6c", 0, 0, 0.2467], ["Te", "6c", 0, 0, 0.1292], ["Te", "6c", 0, 0, 0.3721]], "relaxed_in": "r²SCAN+rVV10", "starting_structure": "a calculated one from the Alexandria database"}, "values": {"band_gap_eV": 0.0, "band_gap_with_spin_orbit_eV": 0.0}, "ground_state": {"method": "r²SCAN+rVV10", "program": "dft", "energy_above_hull_meV_per_atom": 62, "band_gap_eV": 0.0, "band_gap_with_spin_orbit_eV": 0.0, "magnetic_order": "none"}, "notes_on_the_results": {"notes": ["When HSE06 is made self-consistent with spin–orbit coupling, there is still no gap."]}, "run_times": {"this_property": ["HSE06 single point with band energies (8 atoms, 100 k-points, bands at 3 k-points): 37 s on 16 vCPUs (AMD EPYC).", "r²SCAN+SOC single point with band energies (8 atoms, 128 k-points, with a search for the band edges over many further k-points): 11 s on 16 vCPUs (AMD EPYC).", "HSE06+SOC single point with band energies (8 atoms, 100 k-points, bands at 2 k-points): 3.3 min on 32 vCPUs (AMD EPYC).", "r²SCAN single point, 2 runs (8 atoms): 6 s (49 k-points) and 15 s (432 k-points) on 4 vCPUs (AMD EPYC).", "r²SCAN single point with band energies (8 atoms, 196 k-points, bands at 111 k-points): 9 s on 16 vCPUs (AMD EPYC).", "Together these used 2.0 vCPU-hours."]}}